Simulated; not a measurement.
{"formula": "C10H8Dy2N4O14S", "space_group": "C2/c", "property": "point defect", "of": {"defect": "N vacancy", "site_is_one_of": [["N", "8f", 0.0939, 0.4591, 0.4961], ["N", "8f", 0.1054, 0.2897, 0.1134]]}, "method": {"name": "HSE06 supercell at one k-point, with the atoms held where r²SCAN+rVV10 left them after a search in PBEsol, and corrected for its size", "program": "VASP 6.6.1, with our DFT code for the band gap and the permittivities, and pydefect 0.10.1 for the correction", "known_error": "Seven anion vacancies' levels were 0.5 eV from measured ones on average."}, "notes": ["Charges from +3 to −1 were calculated, in a supercell of 156 atoms whose images lie 11.0 Å apart. There, at one mean-value k-point, away from Γ, VASP relaxed 16 defect structures with PBEsol, and then, with r²SCAN+rVV10, the best at each charge that the defect held. A relaxation stops, often at its first step in the second functional, once it is predicted to gain under 4 meV more in the first or 8 meV in the second, and that gain is counted. One that runs out of steps may have up to 50 meV left. The size correction (after Kumagai and Oba) uses a static permittivity of 4.7 to 6.1 by axis.", "Only the nearest neighbours are listed, so longer bonds may be left out.", "The remaining notes are on the crystal's structure and ground state.", "Dy is calculated as trivalent, with its 4f electrons held in the core, so their moment and levels are left out. Its PAW file is pslibrary's, regenerated with an added f projector that was set by agreement with VASP.", "The gap in r²SCAN+rVV10 is usually too narrow, but the 4f levels that are left out, above all Pr's and Tb's, can really lie inside a wide gap, and make the real one narrower still."], "caution": "Some of these results are doubtful; see the notes after them.", "structure": {"cell": {"a": 20.935, "b": 6.584, "c": 12.869, "beta": 108.91}, "sites": [["Dy", "8f", 0.1474, 0.0662, 0.2858], ["C", "8f", 0.0823, 0.4764, 0.0876], ["C", "8f", 0.1261, 0.3894, 0.9596], ["C", "8f", 0.1322, 0.2323, 0.0337], ["C", "8f", 0.1543, 0.4241, 0.8696], ["C", "8f", 0.1646, 0.0318, 0.0446], ["O", "8f", 0.0413, 0.1101, 0.6999], ["O", "8f", 0.0493, 0.1426, 0.333], ["O", "8f", 0.1599, 0.3958, 0.3424], ["O", "8f", 0.173, 0.2744, 0.8255], ["O", "8f", 0.169, 0.0627, 0.633], ["O", "8f", 0.186, 0.041, 0.4728], ["O", "8f", 0.2385, 0.4012, 0.6809], ["N", "8f", 0.0939, 0.4591, 0.4961], ["N", "8f", 0.1054, 0.2897, 0.1134], ["H", "8f", 0.058, 0.4297, 0.6327], ["H", "8f", 0.0795, 0.3244, 0.4563], ["H", "8f", 0.2203, 0.4089, 0.7416], ["H", "8f", 0.2154, 0.2785, 0.6426], ["S", "4e", 0, 0.013, 0.25]], "relaxed_in": "r²SCAN+rVV10", "starting_structure": "a measured one from the Crystallography Open Database"}, "values": {"host_band_gap_eV": 4.52, "stable_charges": [1, 0, -1], "transition_levels": [{"charges": "+1/0", "above_valence_band_eV": 1.1, "below_conduction_band_eV": 3.41}, {"charges": "0/-1", "above_valence_band_eV": 3.41, "below_conduction_band_eV": 1.11}]}, "ground_state": {"method": "r²SCAN+rVV10", "program": "our DFT code", "energy_above_hull_meV_per_atom": 103, "magnetic_order_without_4f_moments": "none"}, "notes_on_the_results": {"notes": ["VASP then ran HSE06 on three of the defect's structures and on the perfect cell, with the atoms held. Those are the states that were stable in r²SCAN or might become so, and the hybrid hasn't tested any other charge. The valence-band top is the perfect cell's highest level, moved by r²SCAN's step from its k-point to the true top, and the gap of 4.5 eV is HSE06's by our DFT code. The 4f electrons of Dy are held in the core, so any band edge, level or trapping that they would bring is left out.", "As the Fermi level rises through the gap, the defect's charge goes from +1 to 0, then −1. (+1/0) lies 1.10 eV above the valence-band top and 3.41 eV below the conduction-band bottom. (0/−1) lies 3.41 eV above the valence-band top and 1.11 eV below the conduction-band bottom.", "Counting from the valence-band top, the study from r²SCAN+rVV10's energies, in the same gap, has (+1/0) at 0.95 eV; (0/−1) at 3.37 eV.", "At a charge of +1, its 2 nearest C (at first 1.32 to 1.37 Å away) move by up to 0.1 Å outwards and 0.1 Å inwards. At a charge of 0, with one unpaired electron and 71% of the atoms' spin on two C, one H atom nearby moves 1.1 Å towards the site, and then has 1 C at 1.08 Å. At a charge of −1, one H atom nearby moves 1.2 Å towards the site, and then has 1 C at 1.08 Å.", "At a charge of +1, HSE06 leaves a force of 1.1 eV/Å, net of any in the perfect cell, on an atom, so that state might gain up to some tenths of an eV by relaxing.", "It didn't settle on every site, so a lower one may have been missed.", "In the study in r²SCAN, the last hole at a charge of +1 is bound hardly more deeply, if at all, than one that traps itself in the perfect crystal, which gains 0.93 eV with its self-interaction avoided. So it may belong or pass to the host, and that charge may not be stable. HSE06 often makes so wide a gap too narrow, by a few tenths of an eV or, in the widest, by over 2 eV, so levels may lie further from one edge or both than is given, and one just inside the true gap may be missed."]}, "run_times": {"this_property": ["Our DFT code, r²SCAN single point, 2 runs (78 atoms): 14 s (16 k-points) and 15 s (60 k-points) on 16 vCPUs.", "Our DFT code, r²SCAN single point with band energies, 3 runs (78 atoms): from 14 s (16 k-points, bands at 5 k-points) to 19 s (30 k-points, bands at 4 k-points) on 16 vCPUs, summing to 52 s.", "Our DFT code, HSE06 single point with band energies (78 atoms, 9 k-points, bands at 1 k-point): 4.7 min on 32 vCPUs (Intel Xeon).", "Our DFT code, r²SCAN DFPT Γ-point phonons, permittivity and Born charges with their ground state (78 atoms, 16 k-points): 2.7 h on 16 vCPUs (AMD EPYC).", "pydefect, finite-size charge corrections, 16 runs: 2 to 4 s each on 4 vCPUs, summing to 42 s.", "Its runs, timed or not, include those on the perfect crystal, and the semilocal search for the defect's structures."]}}